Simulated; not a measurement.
{"formula": "BaS", "space_group": "Fm-3m", "property": "the gap in a hybrid that is tuned to an exact condition in this crystal", "method": {"name": "an optimally tuned hybrid, starting from the crystal as relaxed in r²SCAN+rVV10", "program": "Our DFT code; Quantum ESPRESSO 7.5 and the patched development version 8.0dev_s227 for the tuning; Wannier90 4.0.3", "run_in": "an optimally tuned hybrid with spin–orbit coupling", "in_general": "It is a PBE-based variant of Wing et al.'s hybrid (arXiv:2012.03278). Exact exchange has a share 1/ε∞ at long range. At short range it is tuned until removing an electron from a valence Wannier function costs its level's depth. Elements beyond Ni bring spin–orbit coupling. On 16 simple solids' measured cells, ours missed measured gaps by 0.13 eV on average, 0.4 at worst, allowing for omitted zero-point motion. Quantum ESPRESSO gives the energies, Wannier90 the function, pydefect the images' term and our DFT code the bands. Our own scripts find the share and the function's level and spread, and take spin–orbit coupling and off-mesh edges from a simpler hybrid.", "caveats": ["With r²SCAN's permittivity in place of a hybrid's, this version's gaps lay 0.1 eV under the published method's on average in 16 solids, and 0.3 eV under at most."]}, "notes": ["The crystal as relaxed in r²SCAN+rVV10 was calculated, with no atom moved, in a hybrid based on PBE whose share of exact exchange changes smoothly with the distance between electrons, from one value to another, and is half-way at 1.3 Å. That distance, set by a range parameter of 0.2 per bohr, is held fixed. Quantum ESPRESSO and Wannier90 tuned the share, and our DFT code gave the bands.", "The share at short range was tuned on a Wannier function of the topmost isolated valence bands (3 per formula unit), the one whose mean level was highest in a first trial. Its centre is at S, and its spread is 2.58 Å²."], "structure": {"cell": {"a": 6.392}, "sites": [["Ba", "4a", 0, 0, 0], ["S", "4b", 0.5, 0.5, 0.5]], "relaxed_in": "r²SCAN+rVV10", "starting_structure": "a measured one from the Crystallography Open Database"}, "values": {"band_gap_by_the_optimally_tuned_hybrid_in_eV": 3.88, "excess_of_the_least_direct_gap_over_the_band_gap_by_the_optimally_tuned_hybrid_in_eV": 0.1, "tuned_share_of_exact_exchange_at_short_range_in_%": 34.3, "spread_of_the_Wannier_function_that_it's_tuned_on_in_Å²": 2.58}, "notes_on_the_results": {"notes": ["At long range the share is 22.7%, the inverse of the electronic permittivity, which by perturbation theory in r²SCAN is 4.41.", "In exact theory, taking an electron out of the highest filled level costs just that level's depth. A solid's bands are too spread out to show whether a hybrid obeys this, so it is asked of the function. In a cell of 26 atoms, with 0.50 eV added for the hole's periodic images, taking the electron out cost 0.10 eV more than the depth at a share of 29%, and 0.01 eV more than the depth at a share of 34%. A straight line through those gives the tuned share, 34.3%. An error of a tenth in the images' term would move that by 2.5 points.", "Band gap in the tuned hybrid, with spin–orbit coupling: 3.88 eV, indirect, from Γ to X. The least direct gap is 3.98 eV, at X. Without the coupling the band gap is 3.93 eV."]}, "run_times": {"this_calculation": ["Our DFT code, r²SCAN DFPT permittivity and Born charges with their ground state (2 atoms, 6×6×6 k-mesh, 6×6×6 k-mesh for the field's response in a reduced basis): 13 s on 4 vCPUs (Intel Xeon).", "pydefect, image-charge correction: 2 s on 4 vCPUs (AMD EPYC).", "Our DFT code, PBE-based global hybrid single point with band energies (2 atoms, 5×5×5 k-mesh, bands at 3 k-points): 7 s on 16 vCPUs (Intel Xeon).", "Our DFT code, range-separated hybrid single point (2 atoms, 5×5×5 k-mesh): 4 s on 16 vCPUs (Intel Xeon).", "Our DFT code, r²SCAN+SOC single point with band energies (2 atoms, 5×5×5 k-mesh, with a search for the band edges over many further k-points): 6 s on 4 vCPUs (Intel Xeon).", "Our DFT code, PBE-based global hybrid+SOC single point with band energies (2 atoms, 5×5×5 k-mesh, bands at 1 k-point): 19 s on 16 vCPUs (Intel Xeon)."]}}